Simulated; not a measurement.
{"formula": "ZnTeO3", "space_group": "P2_1/c", "property": "band gap", "method": {"name": "HSE06, without phonons or spin–orbit coupling, but for the values that name the coupling", "program": "dft", "known_error": "In our tests on 150 semiconductors to which it gave 1 to 4 eV, HSE06 missed the measured gap by 0.3 eV on average, and was up to about 1 eV too narrow in ionic ones."}, "notes": ["The change that spin–orbit coupling makes to the gap is from HSE06 made self-consistent with it."], "structure": {"cell": {"a": 5.342, "b": 9.188, "c": 7.646, "beta": 129.01}, "sites": [["Zn", "4e", 0.1686, 0.0413, 0.3978], ["Te", "4e", 0.3396, 0.7041, 0.6012], ["O", "4e", 0.077, 0.1415, 0.1348], ["O", "4e", 0.2042, 0.6088, 0.1178], ["O", "4e", 0.3821, 0.6335, 0.8595]], "relaxed_in": "r²SCAN", "starting_structure": "a calculated one from the Open Quantum Materials Database"}, "values": {"band_gap_eV": 3.75, "gap_type": "direct", "valence_top_at": "Γ", "conduction_bottom_at": "Γ", "least_direct_gap_eV": 3.75, "band_gap_with_spin_orbit_eV": 3.72, "least_direct_gap_with_spin_orbit_eV": 3.72}, "ground_state": {"method": "r²SCAN", "program": "dft", "energy_above_hull_meV_per_atom": 33, "band_gap_eV": 2.92, "band_gap_with_spin_orbit_eV": 2.9, "magnetic_order": "none"}, "notes_on_the_results": {"notes": ["The remaining notes are on the crystal's structure and ground state.", "Another structure of this formula, a measured one (COD 1528556) in space group Pbca, lies 33 meV per atom below the crystal."]}, "run_times": {"this_property": ["HSE06 single point with band energies (20 atoms, 45 k-points, bands at 8 k-points): 17 s on 16 vCPUs (AMD EPYC).", "HSE06 single point (20 atoms, 12 k-points): 12 s on 16 vCPUs (AMD EPYC).", "HSE06+SOC single point (20 atoms, 12 k-points): 36 s on 16 vCPUs (AMD EPYC).", "Together these used 17 vCPU-minutes."]}}